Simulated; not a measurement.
{"formula": "Ni5Ga6", "space_group": "Immm", "property": "orbital make-up of the electronic states", "method": {"name": "r²SCAN, with Löwdin's projections of the states", "program": "our DFT code", "known_error": "In our tests on 61 crystals, our DFT code and VASP agreed within 0.05 eV on a centre and 1 point on a share nine times in ten, but another choice of orbitals often changes a share by 10 to 60% of itself, and typically moves a centre by 0.1 eV, or by 0.3 for an early metal's d and 0.7 for a metal's p."}, "notes": ["Our DFT code projects the states on free atoms' orbitals, made orthogonal by Löwdin's method, and our own script averages over energy, so counts and shares are approximate.", "A shell's centre is the mean energy of the middle 80% of its filled states, over all its element's atoms, and its marks are the means around their 10% and 90% points. Its count includes its share of the bonds, so a formally empty shell has one too.", "Energies are from the Fermi level, and states are counted down to −12 eV, or −17 for Ga 4s and Ga 4p. A shell may have gaps between its marks, so its centre is a mean and needn't be a level. Weight in a distant band can pull a mark far out, and the centre too.", "Densities of states are of both spins, and are converged to about 5%, except beside narrow peaks and in dips. Those at the Fermi level are averaged over about 0.1 eV, so beside a steep edge they take in its tail.", "The rest of the states lies in shells that aren't named, such as most elements' outer s, or in no orbital, as between the atoms. Most metals' empty p shells aren't projected on, so their neighbours' counts and shares take in part of that weight."], "structure": {"cell": {"a": 4.003, "b": 5.833, "c": 11.893}, "sites": [["Ni", "2a", 0, 0, 0], ["Ni", "4i", 0, 0, 0.3257], ["Ni", "4j", 0.5, 0, 0.1661], ["Ga", "4h", 0, 0.2311, 0.5], ["Ga", "8l", 0, 0.2592, 0.1602]], "relaxed_in": "r²SCAN", "starting_structure": "a calculated one from the Alexandria database"}, "values": {"filled_shells": {"Ni 3d": {"electrons_per_atom": 8.9, "centre_eV": -2.26, "lower_mark_eV": -3.9, "upper_mark_eV": -1.1}, "Ga 4s": {"electrons_per_atom": 1.1, "centre_eV": -7.63, "lower_mark_eV": -10.8, "upper_mark_eV": -3.8}, "Ga 4p": {"electrons_per_atom": 2.3, "centre_eV": -4.59, "lower_mark_eV": -9.3, "upper_mark_eV": -1.2}}, "states_at_the_fermi_level_per_eV_per_atom": 0.4, "mean_states_per_eV_per_atom_in_ranges_from_the_fermi_level": {"−1.5 to 0 eV": 0.56, "−0.3 to 0 eV": 0.48, "0 to 0.3 eV": 0.34, "0 to 1.5 eV": 0.26}, "shares_at_the_fermi_level_percent": {"Ni 3d": 58, "Ga 4p": 32, "Ga 4s": 5, "the rest": 5}, "states_at_the_fermi_level_per_eV_per_atom_of_its_element": {"Ni 3d": 0.51, "Ga 4s": 0.039, "Ga 4p": 0.23}}, "ground_state": {"method": "r²SCAN", "program": "our DFT code", "energy_above_hull_meV_per_atom": 43, "magnetic_order": "none"}, "notes_on_the_results": {"notes": ["Within 1.5 eV of the Fermi level the density of states, per eV and atom and averaged over about 0.1 eV, is highest (1.29) at the lower end of that range. Within 1.5 eV of the Fermi level it is lowest (0.19) at +1.25 eV."]}, "run_times": {"this_property": ["Our DFT code, r²SCAN single point with density of states (11 atoms, 9×9×9 k-mesh, 17×17×17 k-mesh for the density of states): 54 s on 16 vCPUs (AMD EPYC)."]}}